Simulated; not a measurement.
{"subject": "A step of wet etching: the Ge–Ge bond of Ge(GeH₃)(OH)₂–GeH₃, attacked in water by peracetic acid, as an oxidant, with 3 further water molecules", "context": "The cluster is a free molecule that stands for one site of germanium, with no lattice to hold it. The etchant is met in mixtures of HF, H₂O₂ and acetic acid. Clusters and etchants are crossed systematically, so this needn't be a workable etch, and one step's rate isn't a film's etch rate.", "cluster_smiles": "[OH][Ge:1]([OH])([GeH3])[GeH3:2]", "etchant_smiles": "[OH:3][O:4]C(C)=O", "numbered_atoms": "1 is the centre, 2 leaves it, and 3 or an atom like it attacks, and parts from 4. Protons on N, O, S and halogens are free to move, so the names are of the starting forms.", "total_charge": 0, "method": {"search": "A learned potential (OrbMol-v2), with a correction for the solvent that we fitted to DFT, searched at random for the complexes, intermediates and saddles, with protons passing directly or by way of the other molecules. It kept only paths on which the named etchant breaks the named bond, though a water may bind the centre too, and which leave the cluster's other bonds whole. So an attack by another of the molecules, on another bond or on a capping group may be faster. Most of that search ran on a quicker network that we taught to copy the potential, which then refined the lowest. All structures are closed shells, so no path by way of radicals, or of the solid's own electrons and holes, was searched.", "structures_and_vibrations": "B3LYP-D4 in PySCF, in a C-PCM continuum of water with SMD's radii (but at least 2 Å for metals), then converged the lowest candidates, followed each saddle downhill to both its ends by relaxations in short steps, and gave the vibrations, by differences of its forces. Its basis is def2-SVP on H to F, and def2-TZVP on heavier atoms without the main groups' f functions, with diffuse functions on N, chalcogens and halogens. Every structure, vibration and energy here is from DFT or beyond. ", "energies": "Final energies are single points by PySCF, in the def2-TZVPD basis with density fitting, in SMD's continuum of water at 25 °C, with SMD18's radii for Br and I and at least 2 Å for each metal. Elements past Kr have def2's scalar-relativistic core potentials, and there is no other relativity, no spin–orbit coupling and no counterpoise correction. The second continuum is C-PCM, with 1.2 times the van der Waals radii (1.32 Å for H, and at least 2.4 Å for metals) and no surface tensions. The values in a vacuum are on the same structures. There most ions with two or more negative charges don't bind their last electrons, which only the basis holds in. CCSD(T) is a composite estimate of its basis limit in a vacuum, with ωB97M-V's solvation energy added: Hartree–Fock in quadruple zeta, MP2's correlation extrapolated from triple and quadruple zeta (both by PySCF), and Psi4's DLPNO-CCSD(T) less its local MP2 in triple zeta, with its normal cut-offs, but for a tight one on pairs and looser ones on triples. The bases are jun-cc-pV(n+d)Z for H, B to F and Al to Cl, cc-pwCVnZ for the d block, and aug-cc-pwCVnZ less its highest diffuse shell for the heavier p block, with core potentials from Cu on. The d block's outer cores and the heavier p block's d shells are correlated, and other cores are frozen. On 14 small reactions of ours, the local approximation was 0.014 eV (0.6% of their mean size) from canonical CCSD(T) on average, and at most 0.04 eV (3%), and bound every complex a little too weakly. ωB97M-V was repeated in def2-QZVPPD, as a check of the basis. Psi4 repeated ωB97M-V as a second code, with PCMSolver's IEF-PCM on the same spheres, in the median of five tilings. It began from PySCF's orbitals in a small basis, and took from PySCF SMD's surface tensions and any core potentials' integrals.", "charges_and_bond_orders": "Charges, Wiberg's bond orders (both in intrinsic atomic orbitals) and frontier levels are ωB97M-V's in SMD. Atoms are numbered by their lines in that point's own structure, and angles are in degrees.", "free_energies": "A free energy adds to each method's energy the zero-point and thermal terms of a rigid rotor and harmonic oscillator, with Grimme's free-rotor entropy for soft modes, at 1 mol/L. Each state is the lowest arrangement that was found for it, with no symmetry number or entropy of conformers, so values are for one bond. Changes of conformer and of hydrogen bonds, the moves of protons away from an intermediate's centre or within the reactants' and products' complexes, and a metal's uptake of water are all taken to be fast.", "barriers_and_rates": "The barrier is the largest rise in free energy along the path, from the separate reactants, their complex, or any intermediate that is reached before that rise's top. B3LYP-D4, with estimated thermal terms, judges which minima off the path are so reached. But where such a minimum seemed deep enough to raise the barrier, and its way in lay within about 30 kJ/mol of that top, ωB97M-V at 25 °C settles it for all methods. Every method's barrier is along the path that is lowest by ωB97M-V, which needn't be its own lowest. Rates are Eyring's, with no tunnelling or recrossing. The continuum is that of pure water at 25 °C at every temperature, which is a rough stand-in for a hot or concentrated bath, and its own entropy is counted in the energy. Bringing molecules together costs a gas's entropy here, so a barrier from the separate reactants probably grows too fast with temperature, by roughly 15 kJ/mol in 100 K, and these rates give no reliable activation energy."}, "known_errors": "These calculations missed their check against measurements, in every method. On 31 measured rates of molecules in water, ωB97M-V's barriers are 13 kJ/mol (17%) off on average, which is over a hundredfold in rate. It orders 49 of 53 clearly different pairs of molecules' rates rightly, but its differences are about as far off as the measured ones are large. Against 19 etch rates of Si, Ge and their compounds, each taken as one site's barrier, it's 27 kJ/mol (30%) off, and orders only 16 of 21 clear pairs rightly, so it doesn't predict selectivities. Its 22 activation energies are 30 kJ/mol (51%) too low on average. No molecule tested an oxidation, fluoride's attack on Si, or any bond of Si or Ge but Si–O, and nothing tested HfO₂, ZrO₂, a low-k film or any III–V compound but AlN. For bonds of Ge, ωB97M-V rightly makes SiGe slower than Si in TMAH, but with a barrier 40 kJ/mol (46%) too high. That of Ge in H₂O₂ is 57 (83%) too high, which wrongly makes it slower than Si there, though it really etches far faster. In our oxidations by peroxides, ωB97M-V is on average 14 kJ/mol (about 12% of the barrier) above CCSD(T) at 100 highest saddles whose O–O is over 1.7 Å, by up to 49, but on average level with it at 292 shorter ones. So a barrier with a long O–O is probably too high, and its choice between two mechanisms with unlike O–O lengths is unreliable. The products' complex is the lowest oxidised form that was found, which may lie further steps beyond the last saddle. In our own tests, three new searches in place of the one, with an earlier and less thorough way of following them up, moved 102 barriers by 4 kJ/mol (6%) on average, 13 of them by over 10, and by at most 26. Converging and vibrating the structures again in a triple-zeta basis on every atom moved 21 smaller cases' barriers by 1.2 kJ/mol (1.4%) on average, and by at most 4. The forces leave out the grid's response. Adding it, on a finer grid, moved 34 structures' free energies by 0.3 kJ/mol on average (0.4% of a typical barrier), and by at most 3.", "separate_reactants": {"about": "The zero of every level is the cluster alone at 1 mol/L, and the etchant together with its waters at 1 mol/L, each in the continuum.", "cluster": {"centre": "Ge2", "centre's_charge": 0.92, "centre's_neighbours": [{"atoms": "Ge2–Ge5", "group": "GeH₃, which leaves", "length_ang": 2.448, "bond_order": 0.93, "charge": 0.25}, {"atoms": "Ge2–O1", "group": "OH", "length_ang": 1.833, "bond_order": 0.74, "charge": -0.89, "hydrogen_bonds_accepted": 0, "angle_from_the_leaving_atom": 109}, {"atoms": "Ge2–O3", "group": "OH", "length_ang": 1.833, "bond_order": 0.74, "charge": -0.89, "hydrogen_bonds_accepted": 0, "angle_from_the_leaving_atom": 109}, {"atoms": "Ge2–Ge4", "group": "GeH₃", "length_ang": 2.439, "bond_order": 0.95, "charge": 0.28, "angle_from_the_leaving_atom": 123}], "highest_filled_eV": -9.224, "lowest_empty_eV": 0.907}, "etchant_with_its_waters": {"molecules": "C₂H₄O₃ + 3 H₂O", "highest_filled_eV": -11.032}}, "mechanism": "oxidation in several steps", "lowest_path_found": [{"point": "the reactants' complex", "molecules": "Ge₃H₈O₂ + C₂H₄O₃ + 3 H₂O", "free_energy_at_25_C_kJ_per_mol": {"ωB97M-V": 16.3, "PBE0-D3(BJ)": 12.6, "r²SCAN-D4": 11.3, "LC-ωPBE-D3(BJ)": 16.9, "ωB97M-V in C-PCM": 24.6}, "energy_without_thermal_terms_by_ωB97M-V_kJ_per_mol": -51.0, "centre": "Ge2", "centre's_charge": 0.89, "centre's_neighbours": [{"atoms": "Ge2–Ge5", "group": "GeH₃, which leaves", "length_ang": 2.443, "bond_order": 0.95, "charge": 0.28}, {"atoms": "Ge2–O1", "group": "OH", "length_ang": 1.833, "bond_order": 0.73, "charge": -0.85, "hydrogen_bonds_accepted": 1, "angle_from_the_leaving_atom": 104}, {"atoms": "Ge2–O3", "group": "OH", "length_ang": 1.843, "bond_order": 0.72, "charge": -0.83, "hydrogen_bonds_accepted": 1, "angle_from_the_leaving_atom": 109}, {"atoms": "Ge2–Ge4", "group": "GeH₃", "length_ang": 2.446, "bond_order": 0.94, "charge": 0.28, "angle_from_the_leaving_atom": 123}]}, {"point": "saddle 1", "what": "Between the two ends of its descents, Ge2–O6 forms and H15 moves from O6 to O3.", "unstable_mode_per_cm": "83i", "that_mode_mostly_changes": ["O6–H15", "Ge2–O6"], "free_energy_at_25_C_kJ_per_mol": {"ωB97M-V": 69.3, "PBE0-D3(BJ)": 70.5, "r²SCAN-D4": 64.7, "LC-ωPBE-D3(BJ)": 72.3, "ωB97M-V in C-PCM": 78.7}, "energy_without_thermal_terms_by_ωB97M-V_kJ_per_mol": 9.4, "centre": "Ge2", "centre's_charge": 0.87, "centre's_neighbours": [{"atoms": "Ge2–Ge5", "group": "GeH₃, which leaves", "length_ang": 2.442, "bond_order": 0.94, "charge": 0.32}, {"atoms": "Ge2–O1", "group": "OH", "length_ang": 1.843, "bond_order": 0.72, "charge": -0.84, "hydrogen_bonds_accepted": 1, "angle_from_the_leaving_atom": 109}, {"atoms": "Ge2–O3", "group": "OH₂", "length_ang": 1.946, "bond_order": 0.53, "charge": -0.68, "hydrogen_bonds_accepted": 0, "angle_from_the_leaving_atom": 106}, {"atoms": "Ge2–Ge4", "group": "GeH₃", "length_ang": 2.445, "bond_order": 0.94, "charge": 0.3, "angle_from_the_leaving_atom": 131}, {"atoms": "Ge2–O6", "group": "O(O)", "length_ang": 2.672, "bond_order": 0.12, "charge": -0.57, "hydrogen_bonds_accepted": 2, "angle_from_the_leaving_atom": 76}], "other_changing_bonds": [{"atoms": "O6–H15", "length_ang": 1.785, "bond_order": 0.09}]}, {"point": "intermediate 1", "what": "an adduct", "molecules": "Ge₃C₂H₁₂O₅ + 3 H₂O", "free_energy_at_25_C_kJ_per_mol": {"ωB97M-V": 29.3, "PBE0-D3(BJ)": 33.0, "r²SCAN-D4": 26.6, "LC-ωPBE-D3(BJ)": 36.3, "ωB97M-V in C-PCM": 27.6}, "energy_without_thermal_terms_by_ωB97M-V_kJ_per_mol": -36.3, "centre": "Ge2", "centre's_charge": 0.86, "centre's_neighbours": [{"atoms": "Ge2–Ge5", "group": "GeH₃, which leaves", "length_ang": 2.449, "bond_order": 0.93, "charge": 0.29}, {"atoms": "Ge2–O1", "group": "OH", "length_ang": 1.852, "bond_order": 0.69, "charge": -0.8, "hydrogen_bonds_accepted": 2, "angle_from_the_leaving_atom": 114}, {"atoms": "Ge2–O3", "group": "OH₂", "length_ang": 2.417, "bond_order": 0.21, "charge": -0.76, "hydrogen_bonds_accepted": 0, "angle_from_the_leaving_atom": 86}, {"atoms": "Ge2–Ge4", "group": "GeH₃", "length_ang": 2.449, "bond_order": 0.93, "charge": 0.28, "angle_from_the_leaving_atom": 132}, {"atoms": "Ge2–O6", "group": "O(O)", "length_ang": 1.963, "bond_order": 0.54, "charge": -0.52, "hydrogen_bonds_accepted": 0, "angle_from_the_leaving_atom": 92}]}, {"point": "saddle 2", "what": "Between the two ends of its descents, Ge2–O7 forms, Ge5–O6 forms, Ge2–Ge5 breaks and O6–O7 breaks.", "unstable_mode_per_cm": "490i", "that_mode_mostly_changes": ["O6–O7", "Ge5–O6"], "free_energy_at_25_C_kJ_per_mol": {"ωB97M-V": 102.5, "PBE0-D3(BJ)": 83.9, "r²SCAN-D4": 50.7, "LC-ωPBE-D3(BJ)": 126.4, "ωB97M-V in C-PCM": 110.1}, "energy_without_thermal_terms_by_ωB97M-V_kJ_per_mol": 41.3, "centre": "Ge2", "centre's_charge": 0.99, "centre's_neighbours": [{"atoms": "Ge2–Ge5", "group": "GeH₃(O), which leaves", "length_ang": 2.574, "bond_order": 0.65, "charge": 0.33}, {"atoms": "Ge2–O1", "group": "OH", "length_ang": 1.822, "bond_order": 0.73, "charge": -0.85, "hydrogen_bonds_accepted": 1, "angle_from_the_leaving_atom": 115}, {"atoms": "Ge2–O3", "group": "OH₂", "length_ang": 2.103, "bond_order": 0.36, "charge": -0.72, "hydrogen_bonds_accepted": 0, "angle_from_the_leaving_atom": 92}, {"atoms": "Ge2–Ge4", "group": "GeH₃", "length_ang": 2.441, "bond_order": 0.92, "charge": 0.28, "angle_from_the_leaving_atom": 129}, {"atoms": "Ge2–O6", "group": "O(Ge)(O)", "length_ang": 1.898, "bond_order": 0.62, "charge": -0.54, "hydrogen_bonds_accepted": 0, "angle_from_the_leaving_atom": 64}, {"atoms": "Ge2–O7", "group": "O(C)(O)", "length_ang": 3.23, "bond_order": 0.06, "charge": -0.39, "hydrogen_bonds_accepted": 0, "angle_from_the_leaving_atom": 90}], "other_changing_bonds": [{"atoms": "Ge5–O6", "length_ang": 2.44, "bond_order": 0.24}, {"atoms": "O6–O7", "length_ang": 1.731, "bond_order": 0.62}]}, {"point": "the products' complex", "molecules": "Ge₃H₈O₃ + C₂H₄O₂ + 3 H₂O", "free_energy_at_25_C_kJ_per_mol": {"ωB97M-V": -366.6, "PBE0-D3(BJ)": -354.5, "r²SCAN-D4": -359.2, "LC-ωPBE-D3(BJ)": -367.3, "ωB97M-V in C-PCM": -354.5}, "energy_without_thermal_terms_by_ωB97M-V_kJ_per_mol": -435.1, "centre": "Ge2", "centre's_charge": 1.33, "centre's_neighbours": [{"atoms": "Ge2–Ge5", "group": "GeH₃(O), which leaves", "length_ang": 3.301, "bond_order": 0, "charge": 0.81}, {"atoms": "Ge2–O1", "group": "OH", "length_ang": 1.787, "bond_order": 0.81, "charge": -0.89, "hydrogen_bonds_accepted": 0}, {"atoms": "Ge2–O3", "group": "OH", "length_ang": 1.809, "bond_order": 0.73, "charge": -0.86, "hydrogen_bonds_accepted": 1}, {"atoms": "Ge2–Ge4", "group": "GeH₃", "length_ang": 2.437, "bond_order": 0.92, "charge": 0.28}, {"atoms": "Ge2–O13", "group": "O(Ge)", "length_ang": 1.815, "bond_order": 0.7, "charge": -0.9, "hydrogen_bonds_accepted": 1}]}], "barrier": {"at_25_C_kJ_per_mol": {"ωB97M-V": 102.5, "PBE0-D3(BJ)": 83.9, "r²SCAN-D4": 64.7, "LC-ωPBE-D3(BJ)": 126.4, "ωB97M-V in C-PCM": 110.1}, "range_over_the_methods_kJ_per_mol": 61.7, "that_range_as_percent_of_ωB97M-V's_barrier": 60, "by_ωB97M-V_it_runs": "from the separate reactants to saddle 2", "its_parts_by_ωB97M-V_kJ_per_mol": {"energy_in_a_vacuum": 40.2, "the_continuum": 1.0, "zero_point_energy": 5.4, "thermal_enthalpy": 0.4, "minus_T_times_entropy": 55.5}, "the_same_rise_by_the_structures'_B3LYP-D4_kJ_per_mol": 71.1, "the_same_rise_in_repeats_kJ_per_mol": {"ωB97M-V/def2-QZVPPD": 106.2, "ωB97M-V by Psi4": 102.2}}, "rates": [{"celsius": 25, "barrier_by_ωB97M-V_kJ_per_mol": 102.5, "log10_of_the_rate_per_second_with_1_mol_per_L_of_etchant": {"ωB97M-V": -5.2, "PBE0-D3(BJ)": -1.9, "r²SCAN-D4": 1.5, "LC-ωPBE-D3(BJ)": -9.4, "ωB97M-V in C-PCM": -6.5}, "log10_of_the_dilute_rate_constant_from_the_separate_reactants_by_ωB97M-V_L_per_mol_s": -5.2}, {"celsius": 80, "barrier_by_ωB97M-V_kJ_per_mol": 113.2, "log10_of_the_rate_per_second_with_1_mol_per_L_of_etchant": {"ωB97M-V": -3.9, "PBE0-D3(BJ)": -1.1, "r²SCAN-D4": 1.7, "LC-ωPBE-D3(BJ)": -7.4, "ωB97M-V in C-PCM": -5.0}}], "net_reaction": {"about": "That bond's reaction with the neutral reagent, between separate molecules in the continuum with no explicit water, each at 1 mol/L but for water, which is pure. The path's own products may differ from these, as by taking up water. Against eight measured equilibria, ωB97M-V's net reactions are 28 kJ/mol (109%) too favourable for the four in which HF replaces a borate's OH, and 6 (47%) off on average for the rest.", "smiles": "CC(=O)OO + [OH][Ge]([OH])([GeH3])[GeH3] >> CC(=O)O + [OH][Ge]([OH])([GeH3])[O][GeH3]", "free_energy_at_25_C_kJ_per_mol": {"ωB97M-V": -381.5, "PBE0-D3(BJ)": -363.2, "r²SCAN-D4": -367.1, "LC-ωPBE-D3(BJ)": -381.4, "CCSD(T)": -386.4, "ωB97M-V in C-PCM": -375.4}, "energy_without_thermal_terms_by_ωB97M-V_kJ_per_mol": -385.6}, "other_saddles_or_held_points": {"about": "These are the structures' own B3LYP-D4 energies, with no thermal terms, above the reactants' complex. None is on the paths above.", "list": [{"between": ["the reactants' complex", "an adduct"], "is_a_saddle": true, "energy_kJ_per_mol": 59.4, "changing_bonds_ang": ["Ge–O 2.82", "O–H 1.44", "O–H 1.07", "O–H 1.25", "O–H 1.18"]}, {"between": ["the products' complex", "an adduct"], "is_a_saddle": true, "energy_kJ_per_mol": 86.7, "changing_bonds_ang": ["Ge–Ge 2.58", "Ge–O 1.93", "Ge–O 2.48", "O–O 1.70"]}]}, "starts_in_the_search": 14391, "doubts": ["Some of these results are doubtful; see the notes after them."], "series": ["Ge–GeH₃, with OH or GeH₃ on the centre, in which what changes is the number of GeH₃ groups on the centre", "Ge(GeH₃)–GeH₃, with H or OH on the centre, in which what changes is the number of OH groups on the centre", "Ge(GeH₃)–GeH₃, with OH or F on the centre, in which what changes is the number of F groups on the centre", "M(OH)₂ with two M′H₃ groups, one of which leaves, in which what changes is the elements M and M′", "Ge(GeH₃)(OH)₂–GeH₃ with each etchant"], "structures_ang": {"the separate cluster": ["O -1.349 -1.132 1.211", "Ge -0.415 0.057 0.174", "O -1.645 1.314 -0.341", "Ge 1.050 1.229 1.732", "Ge 0.430 -1.097 -1.813", "H -1.805 -1.797 0.670", "H -2.152 1.022 -1.116", "H 0.211 1.858 2.860", "H 2.054 0.228 2.332", "H 1.812 2.332 0.977", "H 1.154 -0.086 -2.721", "H 1.410 -2.206 -1.389", "H -0.755 -1.722 -2.577"], "the reactants' complex": ["O -1.618 0.007 -0.236", "Ge -0.786 0.836 1.171", "O 0.905 1.197 0.533", "Ge -0.426 -0.735 3.010", "Ge -2.003 2.940 1.423", "O 1.941 -0.669 -0.900", "O 2.019 -1.811 -0.046", "C 0.918 -2.598 -0.081", "C 1.114 -3.812 0.772", "O -0.076 -2.331 -0.725", "O 0.739 -0.553 -3.454", "O -1.071 1.392 -2.578", "O 0.621 3.142 -1.353", "H -1.167 -0.835 -0.449", "H 0.874 1.964 -0.099", "H 0.967 -1.373 2.873", "H -1.509 -1.826 2.960", "H -0.520 0.024 4.346", "H -2.411 3.457 0.032", "H -1.089 3.966 2.114", "H -3.260 2.708 2.280", "H 1.533 0.058 -0.296", "H 1.081 -4.697 0.117", "H 0.273 -3.875 1.477", "H 2.065 -3.788 1.316", "H 1.459 -0.225 -4.013", "H 1.155 -0.715 -2.580", "H -1.358 0.926 -1.756", "H -0.443 0.754 -2.988", "H 0.103 3.887 -1.013", "H -0.029 2.585 -1.858"], "saddle 1": ["O 2.518 -1.854 -0.117", "Ge 1.477 -0.504 0.582", "O 0.909 0.227 -1.129", "Ge -0.413 -1.734 1.526", "Ge 2.930 1.191 1.572", "O -0.085 1.656 0.770", "O -1.468 1.438 1.088", "C -2.251 1.257 0.023", "C -3.679 1.015 0.419", "O -1.835 1.275 -1.126", "O 1.076 -3.604 -1.615", "O 0.049 4.223 0.050", "O -0.316 -1.499 -2.549", "H 3.361 -1.536 -0.480", "H 0.258 0.924 -0.822", "H -1.588 -1.658 0.541", "H -0.796 -1.110 2.876", "H 0.028 -3.195 1.720", "H 2.823 2.476 0.738", "H 2.469 1.438 3.016", "H 4.376 0.662 1.556", "H -0.340 4.257 -0.836", "H -3.956 -0.002 0.102", "H -3.830 1.118 1.500", "H -4.322 1.726 -0.122", "H 1.692 -3.036 -1.087", "H 1.631 -4.045 -2.275", "H -0.004 3.259 0.309", "H -1.233 -1.568 -2.240", "H 0.393 -0.452 -1.719", "H 0.126 -2.347 -2.269"], "intermediate 1": ["O -0.992 -0.022 -0.201", "Ge 0.789 0.339 0.159", "O -0.066 0.465 2.416", "Ge 1.990 -1.655 0.920", "Ge 1.290 2.726 0.386", "O 1.309 0.327 -1.733", "O 1.616 -0.984 -2.247", "C 0.562 -1.638 -2.769", "C 0.985 -2.947 -3.364", "O -0.578 -1.212 -2.734", "O -1.836 -1.645 1.836", "O -1.675 2.667 2.596", "O -2.745 2.016 0.174", "H -1.042 -0.358 -1.121", "H -0.692 -0.289 2.483", "H 3.412 -1.633 0.333", "H 2.060 -1.676 2.455", "H 1.237 -2.898 0.414", "H 2.519 3.052 -0.480", "H 0.078 3.540 -0.096", "H 1.589 3.042 1.859", "H -2.104 1.285 -0.024", "H 2.070 -3.093 -3.314", "H 0.473 -3.752 -2.815", "H 0.646 -2.978 -4.410", "H -2.766 -1.484 2.052", "H -1.676 -1.151 0.996", "H -0.631 1.273 2.531", "H -1.133 3.465 2.505", "H -2.098 2.541 1.708", "H -2.591 2.679 -0.515"], "saddle 2": ["O -1.414 -0.779 0.016", "Ge 0.274 -0.227 0.421", "O -0.487 0.332 2.300", "Ge 1.754 -1.917 1.376", "Ge 0.809 2.211 -0.211", "O 0.876 0.057 -1.356", "O 1.174 -1.177 -2.532", "C 0.104 -1.768 -2.977", "C 0.381 -2.699 -4.138", "O -1.042 -1.603 -2.543", "O 1.650 1.308 3.592", "O -2.396 2.157 2.201", "O -2.967 1.452 -0.354", "H -1.370 -1.089 -0.923", "H 0.261 0.714 2.841", "H 0.951 -2.803 2.344", "H 2.335 -2.762 0.230", "H 2.891 -1.211 2.135", "H -0.205 2.780 -1.218", "H 0.592 2.908 1.155", "H 2.254 2.471 -0.660", "H -2.433 0.623 -0.260", "H 1.448 -2.931 -4.240", "H -0.203 -3.621 -4.007", "H 0.034 -2.199 -5.057", "H 2.361 0.683 3.373", "H 1.878 2.115 3.102", "H -1.217 1.026 2.286", "H -3.151 1.940 2.769", "H -2.708 1.990 1.273", "H -2.436 2.016 -0.938"], "the products' complex": ["O 1.803 0.170 2.154", "Ge 0.208 -0.587 1.882", "O -0.932 0.798 1.651", "Ge -0.357 -2.113 3.697", "Ge -0.383 -2.968 -0.328", "O -2.789 0.057 -0.197", "O -1.034 0.580 -2.270", "C 0.173 0.756 -2.423", "C 0.749 1.687 -3.449", "O 1.086 0.153 -1.684", "O 2.462 1.937 0.143", "O -0.031 3.061 0.412", "O 0.274 -1.353 0.237", "H 2.063 0.807 1.438", "H -1.681 0.531 1.054", "H 0.796 -3.112 3.864", "H -0.548 -1.271 4.966", "H -1.657 -2.833 3.313", "H -1.901 -2.960 -0.092", "H -0.010 -2.998 -1.814", "H 0.323 -4.052 0.498", "H -2.150 0.138 -0.941", "H 1.568 1.195 -3.993", "H -0.028 2.026 -4.144", "H 1.177 2.557 -2.924", "H 1.621 2.453 0.205", "H 2.295 1.344 -0.612", "H -0.385 2.250 0.860", "H -0.466 3.075 -0.454", "H -2.937 -0.897 -0.103", "H 0.688 -0.431 -0.945"]}, "notes_on_the_results": {"doubts": ["The structures' own method gives a barrier 31 kJ/mol lower, so ωB97M-V's own saddle may lie elsewhere."]}, "run_times": ["search by a learned potential (OrbMol-v2) plus a model of solvation, 2 runs (31 atoms): 725 to 934 s each on 32 vCPUs (AMD EPYC, Intel Xeon).", "convergence of saddles, with the descents to their ends, by B3LYP-D4 in C-PCM water, in PySCF, 4 runs (31 atoms): 1,230 to 2,676 s each on 16 vCPUs (AMD EPYC).", "relaxation of the lowest candidates by B3LYP-D4 in C-PCM water, in PySCF, 3 runs (31 atoms): 789 to 996 s each on 16 vCPUs (AMD EPYC).", "vibrations by B3LYP-D4 in C-PCM water, in PySCF, 5 runs (31 atoms): 1,145 to 1,704 s each on 32 vCPUs (AMD EPYC, Intel Xeon).", "def2-TZVPD single points in PySCF, in four functionals in SMD water, and in ωB97M-V also in C-PCM and a vacuum, 6 runs (31 atoms): 862 to 1,313 s each on 8 vCPUs (AMD EPYC, Intel Xeon).", "search by a learned potential (OrbMol-v2) plus a model of solvation, 3 runs (13 to 18 atoms): 85 to 634 s each on 16 vCPUs (AMD EPYC, Intel Xeon).", "relaxation of the lowest candidates by B3LYP-D4 in C-PCM water, in PySCF, 4 runs (8 to 18 atoms): 30 to 264 s each on 4 vCPUs (AMD EPYC).", "vibrations by B3LYP-D4 in C-PCM water, in PySCF, 3 runs (13 to 18 atoms): 180 to 234 s each on 16 vCPUs (AMD EPYC, Intel Xeon).", "search by a learned potential (OrbMol-v2) plus a model of solvation, 2 runs (8 to 9 atoms): 22 to 279 s each on 4 vCPUs (AMD EPYC).", "vibrations by B3LYP-D4 in C-PCM water, in PySCF, 2 runs (8 to 9 atoms): 50 to 58 s each on 4 vCPUs (AMD EPYC).", "relaxation of the lowest candidates by B3LYP-D4 in C-PCM water, in PySCF (14 atoms): 228 s on 8 vCPUs (AMD EPYC).", "ωB97M-V/def2-QZVPPD single point in SMD water, in PySCF, 5 runs (31 atoms): 438 to 582 s each on 32 vCPUs (AMD EPYC, Intel Xeon).", "def2-TZVPD single points in PySCF, in four functionals in SMD water, and in ωB97M-V also in C-PCM and a vacuum, 5 runs (8 to 18 atoms): 44 to 325 s each on 4 vCPUs (AMD EPYC).", "ωB97M-V/def2-QZVPPD single point in SMD water, in PySCF (13 atoms): 138 s on 4 vCPUs (Intel Xeon).", "ωB97M-V/def2-QZVPPD single point in SMD water, in PySCF (18 atoms): 149 s on 8 vCPUs (AMD EPYC)."]}